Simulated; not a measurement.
{"formula": "BaPbIn2Br6", "space_group": "R3", "property": "refractive index and optical absorption", "method": {"name": "r²SCAN with spin–orbit coupling, by independent particles, with the shift that would give HSE06's gap without the coupling, and without excitons, local fields or phonons", "program": "dft", "known_error": "In our tests it missed 15 measured gaps of compounds of Tl, Pb or Bi by 0.4 eV on average, mostly too low, and eight refractive indices were 4% too high."}, "notes": ["Each transition is smeared by 0.1 eV, which limits how well an onset is placed.", "In our tests on five halides of Tl or Pb, HSE06's gap with the coupling was 0.4 to 1.0 eV narrower than the measured one.", "The remaining notes are on the crystal's structure and ground state.", "Without spin–orbit coupling, the gap in r²SCAN+rVV10 of a halide of Tl or Pb is typically about 10% too narrow.", "With spin–orbit coupling a gap in r²SCAN+rVV10 is usually too narrow, so it needn't be nearer the real one than the gap without."], "caution": "The crystal's structure or ground state is in some doubt; see the notes after the results.", "structure": {"cell": {"a": 8.561, "c": 16.501}, "sites": [["Ba", "3a", 0, 0, 0], ["Pb", "3a", 0, 0, 0.4863], ["In", "3a", 0, 0, 0.2341], ["In", "3a", 0, 0, 0.7345], ["Br", "9b", 0.0746, 0.6902, 0.5294], ["Br", "9b", 0.0847, 0.4048, 0.0295]], "relaxed_in": "r²SCAN+rVV10", "starting_structure": "a calculated one from the Alexandria database"}, "values": {"refractive_index_at_long_wavelengths": 2.18, "electronic_permittivity": 4.76, "refractive_index_at_589_nm": 2.34, "refractive_index_at_589_nm_by_polarisation": {"across c": 2.32, "along c": 2.38}, "birefringence_at_long_wavelengths": 0.011, "birefringence_at_589_nm": 0.061, "abbe_number": null, "onset_of_direct_absorption_at_1_per_μm_eV": 2.6, "onset_above_band_gap_eV": 0.1, "onset_of_direct_absorption_at_10_per_μm_eV": 3.09, "direct_absorption_at_589_nm_per_μm": 0, "efficiency_of_an_ideal_solar_cell_0.5_μm_thick_by_direct_absorption_percent": 10.4}, "ground_state": {"method": "r²SCAN+rVV10", "program": "dft", "energy_above_hull_meV_per_atom": 91, "magnetic_order": "none"}, "notes_on_the_results": {"notes": ["Every transition is moved up by 0.38 eV, which without the coupling would make the least direct gap 2.81 eV, as in HSE06. The coupling narrows r²SCAN's least direct gap by 0.29 eV, to 2.14 eV, which the shift makes 2.52 eV. It narrows r²SCAN's band gap by 0.31 eV, and the same change turns the 2.81 eV in HSE06 into 2.50 eV.", "Some polarisation reaches 1 per μm at 2.56 eV, and at 2.68 eV all of them do, a spread of 0.12 eV. By axis, it is first reached at 2.68 eV across c and 2.56 eV along c.", "Up to 10 eV, the mean ε₂, smoothed by 0.1 eV, has peaks of 1.6 at 3.1 eV and 6.7 at 5.9 eV.", "The mean index rises by 0.1942 from 656 to 486 nm, for an Abbe number of 6.9, which doesn't count, since the crystal absorbs at or near those wavelengths.", "Sunlight (AM1.5G) offers 6.2 mA/cm² above the band gap of 2.50 eV, of which a film 500 nm thick on a mirror, with no reflection at its front, absorbs 5.1. With only the radiative loss of a perfect absorber with that gap, a film's efficiency would be 10.4%.", "Without the coupling, by the same functional and shift, absorption would reach 1 per μm at 2.91 eV, which is 0.10 eV above its band gap of 2.81 eV; the spread between polarisations would be 0.20 eV; the index at 589 nm would be 2.28; the Abbe number would be 10.9; a film's efficiency would be 5.7%.", "The remaining notes are on the crystal's structure and ground state.", "The crystal's relaxation moved far from the starting structure."]}, "run_times": {"this_property": ["r²SCAN single point, 2 runs (10 atoms): 6 s (3×3×3 k-mesh) and 11 s (5×5×5 k-mesh) on 4 vCPUs (Intel Xeon).", "r²SCAN single point with band energies, 2 runs (10 atoms, 3×3×3 k-mesh): 6 s (bands at 3 k-points) and 17 s (bands at 48 k-points) on 4 vCPUs (Intel Xeon).", "HSE06 single point with band energies (10 atoms, 3×3×3 k-mesh, bands at 3 k-points): 17 s on 16 vCPUs (Intel Xeon).", "r²SCAN+SOC single point with band energies (10 atoms, 3×3×3 k-mesh, with a search for the band edges over many further k-points): 11 s on 16 vCPUs (Intel Xeon).", "r²SCAN+SOC single point with independent-particle optics (10 atoms, 50 k-points, 1,350-point k-mesh for the optics, 222 bands): 8.2 min on 16 vCPUs (Intel Xeon).", "r²SCAN single point with independent-particle optics (10 atoms, 50 k-points, 1,350-point k-mesh for the optics, 111 bands): 2.0 min on 16 vCPUs (Intel Xeon).", "r²SCAN single point with independent-particle optics (10 atoms, 50 k-points, 111 bands, k·p interpolation between the k-points): 51 s on 4 vCPUs (Intel Xeon).", "Together these used 2.9 vCPU-hours."]}}